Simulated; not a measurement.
{"film": "amorphous InGaZnO₄ of low density (5.53 g/cm³)", "defect": "one added H", "method": "Plane-wave PAW DFT in VASP 6.6.1, with the potentials In_d, Ga_d_GW, Zn, O and H, at 450 eV, in a periodic amorphous cell of about 72 metal atoms, made self-consistent at the one k-point (¼, ¼, ¼). Each run begins with a rough one in PBEsol, which in a charged cell gives a BRMIX warning, as it starts from neutral atoms. Every run is a single point at a structure that r²SCAN relaxed in our DFT code, in a cell that a learned potential had quenched. A defect's structure is a minimum from a search about one site. It needn't be the lowest there, nor its charge the stable one. The cell has one defect for about 100 O, and a uniform background cancels any charge. Its O are matched to the perfect film's by the least movement, which also names any vacant site, and a distance from the defect is from the nearest of that site and its H. The O K edge is the absorption of X-rays by one O's 1s electron, in the dipole approximation, as the mean of three polarisations. The cell is made self-consistent, without spin, with a whole 1s electron or half of one taken from that O and from the cell, in the meta-GGA r²SCAN or LAK. With that density held, the empty levels are found at four special k-points. A line's energy is its level, plus the cost in total energy of the whole hole in the same functional, plus one constant for each method, which puts crystalline ZnO's highest peak at 537.6 eV, the median of seven published spectra, which span 1.1 eV. Lines are Gaussians, 1 eV wide at half height, and there are no vibrations or excitations of a second electron. Everything is for 528 to 548 eV. The edge is where the cross-section first reaches 0.25 Mb, the mean energy is weighted by it, and a peak is a maximum that stands out by 3% of the highest. An initial-state shift is the depth of r²SCAN's 1s level with no hole, less the mean in the perfect cell. For that, the levels of the half of the atoms that lie furthest from the defect are aligned with the perfect cell's. The O is the hydroxyl's, or at a vacancy the one within 4 Å whose level the vacancy changes most, up or down. It's compared with the O at the same site of the perfect film. A film's spectrum would be the mean over all its O. The initial-state shifts aren't corrected for the charged defect's periodic images or background. In, Ga and Zn count as bonded to O within 2.65, 2.35 and 2.5 Å, and to H within 2.45, 2.2 and 2.25, and H to O within 1.3. Sites with no such form, which can be most of them, give no value. Two sites that lead to one form count once, and a quantity is over those that have it in all its methods.", "film's_making": "The film is modelled by 8 cubic, periodic and stoichiometric cells of 168 atoms, with no surface and no hydrogen of their own. A learned potential cooled each from a melt, at 10 K/ps from 1,900 to 700 K, in a swollen box that it then released, which left it less dense, with wider voids. r²SCAN relaxed the cells to zero pressure, though a cube keeps a shear stress of about 1 GPa, and aged them: it put a vacancy (neutral, and +2) or a proton at each O, or a hydride beside each metal atom, relaxed, undid that and relaxed again, and kept any form that was over 0.04 eV lower with no O–O or metal–metal bond. A wider search can still find lower ones. A sputtered or ALD film isn't made so, and its structure may differ.", "known_errors": "At three sites in r²SCAN with a whole hole, a 3×3×3 mesh in place of the four k-points changed the cross-section by 1% on average, and moved the edge and peaks by at most 0.1 eV, though a faint peak can come or go. No larger cell was tried, and no second code has repeated a spectrum.", "lab_check": "Six measured peaks of crystalline β-Ga₂O₃, In₂O₃ and Mg(OH)₂ were compared with our nearest ones. On the scale that we had fixed beforehand, from the highest peaks of ZnO and MgO, r²SCAN's with a whole hole were 1.0 eV off on average, or 30% of the peaks' spacing, which misses our bar of 15%. That matched different peaks of MgO, so after seeing the spectra we set the scale here on ZnO alone. On it the miss is 0.5 eV (15%) with a whole hole in either functional, which is no fresh test. Half a hole does as well on the oxides, but gives no separate first peak in the hydroxide. The heights weren't checked, and we found no measured spectrum of a film like these or of a defect.", "summary_of": "O K edges", "density_g/cm³": 5.53, "cells": 8, "the change from the perfect film in the edge of a hydroxyl's O at charge +1, in eV": {"values": 37, "how_many_of_those_are_of_a_form_that": {"leaves a lasting rearrangement of the film": 11, "relaxes to another structure in HSE06": 1, "lies over another that a wider search found at its site": 5}, "mean": {"r²SCAN, whole hole": 1.76, "r²SCAN, half a hole": 2.02, "LAK, whole hole": 1.78}, "standard_deviation": {"r²SCAN, whole hole": 0.37, "r²SCAN, half a hole": 0.41, "LAK, whole hole": 0.4}, "least": {"r²SCAN, whole hole": 1.02, "r²SCAN, half a hole": 1.21, "LAK, whole hole": 0.89}, "most": {"r²SCAN, whole hole": 2.71, "r²SCAN, half a hole": 2.93, "LAK, whole hole": 2.66}, "mean_by_the_atom's_neighbours,_or_for_a_hydroxyl's_H_by_its_O's": {"GaZn2 (7 values)": {"r²SCAN, half a hole": 2.27, "LAK, whole hole": 1.86}, "In2 (6 values)": {"r²SCAN, whole hole": 1.73, "r²SCAN, half a hole": 1.9, "LAK, whole hole": 1.77}, "In2Zn (5 values)": {"r²SCAN, half a hole": 2.06, "LAK, whole hole": 1.96}, "In3 (3 values)": {"r²SCAN, whole hole": 1.83, "r²SCAN, half a hole": 2.14, "LAK, whole hole": 1.84}, "InGa (4 values)": {"r²SCAN, whole hole": 1.7, "r²SCAN, half a hole": 1.78, "LAK, whole hole": 1.79}}}, "the change from the perfect film in the mean energy of a hydroxyl's O at charge +1, in eV": {"values": 37, "how_many_of_those_are_of_a_form_that": {"leaves a lasting rearrangement of the film": 11, "relaxes to another structure in HSE06": 1, "lies over another that a wider search found at its site": 5}, "mean": {"r²SCAN, whole hole": 0.87, "r²SCAN, half a hole": 1.35, "LAK, whole hole": 0.88}, "standard_deviation": {"r²SCAN, whole hole": 0.2, "r²SCAN, half a hole": 0.22, "LAK, whole hole": 0.21}, "least": {"r²SCAN, whole hole": 0.48, "LAK, whole hole": 0.45}, "most": {"r²SCAN, whole hole": 1.31, "r²SCAN, half a hole": 1.77, "LAK, whole hole": 1.33}, "mean_by_the_atom's_neighbours,_or_for_a_hydroxyl's_H_by_its_O's": {"GaZn2 (7 values)": {"r²SCAN, whole hole": 0.71, "r²SCAN, half a hole": 1.17, "LAK, whole hole": 0.73}, "In2 (6 values)": {"r²SCAN, whole hole": 0.94, "r²SCAN, half a hole": 1.48, "LAK, whole hole": 0.92}, "In2Zn (5 values)": {"r²SCAN, whole hole": 0.93, "r²SCAN, half a hole": 1.41, "LAK, whole hole": 0.94}, "In3 (3 values)": {"r²SCAN, whole hole": 1.14, "r²SCAN, half a hole": 1.63, "LAK, whole hole": 1.15}, "InGa (4 values)": {"r²SCAN, whole hole": 0.89, "r²SCAN, half a hole": 1.29, "LAK, whole hole": 0.92}}}, "the edge of a hydroxyl's O at charge +1, in eV": {"values": 37, "how_many_of_those_are_of_a_form_that": {"leaves a lasting rearrangement of the film": 11, "relaxes to another structure in HSE06": 1, "lies over another that a wider search found at its site": 5}, "mean": {"r²SCAN, whole hole": 533.43, "r²SCAN, half a hole": 533.65, "LAK, whole hole": 533.36}, "standard_deviation": {"r²SCAN, whole hole": 0.54, "r²SCAN, half a hole": 0.66, "LAK, whole hole": 0.57}, "least": {"r²SCAN, whole hole": 532.38, "r²SCAN, half a hole": 532.45, "LAK, whole hole": 532.28}, "most": {"r²SCAN, whole hole": 534.52, "LAK, whole hole": 534.45}, "mean_by_the_atom's_neighbours,_or_for_a_hydroxyl's_H_by_its_O's": {"GaZn2 (7 values)": {"r²SCAN, whole hole": 534.09, "r²SCAN, half a hole": 534.55, "LAK, whole hole": 533.96}, "In2 (6 values)": {"r²SCAN, whole hole": 533.03, "r²SCAN, half a hole": 533.09, "LAK, whole hole": 532.99}, "In2Zn (5 values)": {"r²SCAN, whole hole": 533.33, "r²SCAN, half a hole": 533.38, "LAK, whole hole": 533.33}, "In3 (3 values)": {"r²SCAN, whole hole": 532.99, "r²SCAN, half a hole": 533.09, "LAK, whole hole": 532.95}, "InGa (4 values)": {"r²SCAN, whole hole": 533.25, "r²SCAN, half a hole": 533.34, "LAK, whole hole": 533.27}}}, "the mean energy of a hydroxyl's O at charge +1, in eV": {"values": 37, "how_many_of_those_are_of_a_form_that": {"leaves a lasting rearrangement of the film": 11, "relaxes to another structure in HSE06": 1, "lies over another that a wider search found at its site": 5}, "mean": {"r²SCAN, whole hole": 539.36, "r²SCAN, half a hole": 540.1, "LAK, whole hole": 539.33}, "standard_deviation": {"r²SCAN, whole hole": 0.21, "r²SCAN, half a hole": 0.23, "LAK, whole hole": 0.23}, "least": {"r²SCAN, whole hole": 538.89, "r²SCAN, half a hole": 539.67, "LAK, whole hole": 538.78}, "most": {"r²SCAN, whole hole": 539.83, "r²SCAN, half a hole": 540.59, "LAK, whole hole": 539.78}, "mean_by_the_atom's_neighbours,_or_for_a_hydroxyl's_H_by_its_O's": {"GaZn2 (7 values)": {"r²SCAN, whole hole": 539.35, "r²SCAN, half a hole": 540.2, "LAK, whole hole": 539.31}, "In2 (6 values)": {"r²SCAN, whole hole": 539.24, "r²SCAN, half a hole": 539.91, "LAK, whole hole": 539.18}, "In2Zn (5 values)": {"r²SCAN, whole hole": 539.31, "r²SCAN, half a hole": 539.96, "LAK, whole hole": 539.28}, "In3 (3 values)": {"r²SCAN, whole hole": 539.41, "r²SCAN, half a hole": 540.03, "LAK, whole hole": 539.41}, "InGa (4 values)": {"r²SCAN, whole hole": 539.45, "r²SCAN, half a hole": 540.18, "LAK, whole hole": 539.42}}}}